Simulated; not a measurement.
{"formula": "Y2Zr3Ni4", "space_group": "P2_1/c", "property": "orbital make-up of the electronic states", "method": {"name": "r²SCAN, with Löwdin's projections of the states", "program": "our DFT code", "known_error": "In our tests on 61 crystals, our DFT code and VASP agreed within 0.05 eV on a centre and 1 point on a share nine times in ten, but another choice of orbitals often changes a share by 10 to 60% of itself, and typically moves a centre by 0.1 eV, or by 0.3 for an early metal's d and 0.7 for a metal's p."}, "notes": ["Our DFT code projects the states on free atoms' orbitals, made orthogonal by Löwdin's method, and our own script averages over energy, so counts and shares are approximate.", "A shell's centre is the mean energy of the middle 80% of its filled states, over all its element's atoms, and its marks are the means around their 10% and 90% points. Its count includes its share of the bonds, so a formally empty shell has one too.", "Energies are from the Fermi level, and states are counted down to −12 eV, or −17 for Y 4d and Zr 4d. A shell may have gaps between its marks, so its centre is a mean and needn't be a level. Weight in a distant band can pull a mark far out, and the centre too.", "Densities of states are of both spins, and are converged to about 5%, except beside narrow peaks and in dips. Those at the Fermi level are averaged over about 0.1 eV, so beside a steep edge they take in its tail.", "The rest of the states lies in shells that aren't named, such as most elements' outer s, or in no orbital, as between the atoms. Most metals' empty p shells aren't projected on, so their neighbours' counts and shares take in part of that weight.", "The d shell of Y is wide enough to take in part of the neighbours' states, so its weight in the filled states and at the Fermi level can be too high."], "values": {"filled_shells": {"Y 4d": {"electrons_per_atom": 2.1, "centre_eV": -2.05, "lower_mark_eV": -3.8, "upper_mark_eV": -0.3}, "Zr 4d": {"electrons_per_atom": 3.2, "centre_eV": -2.06, "lower_mark_eV": -3.7, "upper_mark_eV": -0.3}, "Ni 3d": {"electrons_per_atom": 8.8, "centre_eV": -2.24, "lower_mark_eV": -3.1, "upper_mark_eV": -1.4}}, "states_at_the_fermi_level_per_eV_per_atom": 0.86, "mean_states_per_eV_per_atom_in_ranges_from_the_fermi_level": {"−1.5 to 0 eV": 0.74, "−0.3 to 0 eV": 0.87, "0 to 0.3 eV": 0.76, "0 to 1.5 eV": 1.04}, "shares_at_the_fermi_level_percent": {"Zr 4d": 41, "Y 4d": 20, "Ni 3d": 18, "the rest": 21}, "states_at_the_fermi_level_per_eV_per_atom_of_its_element": {"Y 4d": 0.77, "Zr 4d": 1.07, "Ni 3d": 0.35}}, "structure": {"cell": {"a": 6.784, "b": 6.865, "c": 7.818, "beta": 110.1}, "sites": [["Y", "4e", 0.3019, 0.167, 0.4047], ["Zr", "2a", 0, 0, 0], ["Zr", "4e", 0.2577, 0.6472, 0.2478], ["Ni", "4e", 0.0213, 0.6377, 0.8931], ["Ni", "4e", 0.397, 0.5514, 0.603]], "relaxed_in": "r²SCAN", "starting_structure": "a calculated one from the Alexandria database"}, "ground_state": {"method": "r²SCAN", "program": "our DFT code", "energy_above_hull_meV_per_atom": 49, "magnetic_order": "none"}, "notes_on_the_results": {"notes": ["Within 1.5 eV of the Fermi level the density of states, per eV and atom and averaged over about 0.1 eV, is highest (1.38) at +0.80 eV. Within 1.5 eV of the Fermi level it is lowest (0.58) at −0.65 eV."]}, "run_times": {"this_property": ["Our DFT code, r²SCAN single point with density of states (18 atoms, 150 k-points, 990-point k-mesh for the density of states): 4.0 min on 16 vCPUs (Intel Xeon)."]}}